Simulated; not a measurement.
{"formula": "C11H12ClFN2O2", "space_group": "P-1", "property": "orbital make-up of the electronic states", "method": {"name": "r²SCAN+rVV10, with Löwdin's projections of the states", "program": "our DFT code", "known_error": "In our tests on 61 crystals, our DFT code and VASP agreed within 0.05 eV on a centre and 1 point on a share nine times in ten, but another choice of orbitals often changes a share by 10 to 60% of itself, and typically moves a centre by 0.1 eV, or by 0.3 for an early metal's d and 0.7 for a metal's p."}, "notes": ["Our DFT code projects the states on free atoms' orbitals, made orthogonal by Löwdin's method, and our own script averages over energy, so counts and shares are approximate.", "A shell's centre is the mean energy of the middle 80% of its filled states, over all its element's atoms, and its marks are the means around their 10% and 90% points. Its count includes its share of the bonds, so a formally empty shell has one too.", "Energies are from the valence-band top, and states are counted down to −12 eV. A shell may have gaps between its marks, so its centre is a mean and needn't be a level. Weight in a distant band can pull a mark far out, and the centre too.", "The shares of the highest filled and the lowest empty state are means over any states that are degenerate with them. Those within 0.3 eV can differ, since a flatter band nearby can outweigh that state.", "The rest of the states lies in shells that aren't named, such as most elements' outer s, or in no orbital, as between the atoms.", "The remaining notes are on the crystal's structure and ground state.", "In a crystal of molecules, the gap in r²SCAN+rVV10 was typically 35 to 45% narrower than by G₀W₀ in our tests."], "caution": "Some of these results are doubtful; see the notes after them.", "structure": {"cell": {"a": 7.153, "b": 7.394, "c": 11.336, "alpha": 72.03, "beta": 84.59, "gamma": 71.76}, "sites": [["C", "2i", 0.0116, 0.1155, 0.1424], ["C", "2i", 0.0201, 0.2396, 0.3254], ["C", "2i", 0.0422, 0.7215, 0.7973], ["C", "2i", 0.0408, 0.6077, 0.617], ["C", "2i", 0.1557, 0.5299, 0.8563], ["C", "2i", 0.1557, 0.4182, 0.6794], ["C", "2i", 0.2129, 0.3769, 0.8011], ["C", "2i", 0.3557, 0.5075, 0.206], ["C", "2i", 0.3978, 0.5203, 0.3304], ["C", "2i", 0.4438, 0.8062, 0.6633], ["C", "2i", 0.4609, 0.2912, 0.2099], ["H", "2i", -0.0013, 0.642, 0.5214], ["H", "2i", 0.044, 0.8314, 0.9522], ["H", "2i", 0.0487, 1.005, 0.8045], ["H", "2i", 0.1715, 0.0503, 0.1389], ["H", "2i", 0.1829, 0.9447, 0.3471], ["H", "2i", 0.189, 0.0314, 0.4717], ["H", "2i", 0.2046, 0.3001, 0.6357], ["H", "2i", 0.1965, 0.5496, 0.1942], ["H", "2i", 0.3616, 0.2111, 0.2], ["H", "2i", 0.409, 0.6162, 0.1335], ["H", "2i", 0.4257, 0.7248, 0.8607], ["H", "2i", 0.4412, 0.6866, 0.5141], ["O", "2i", 0.3408, 0.9768, 0.6209], ["O", "2i", 0.3466, 0.6675, 0.3671], ["N", "2i", 0.1378, 0.0569, 0.3859], ["N", "2i", 0.4932, 0.6645, 0.6004], ["Cl", "2i", 0.3588, 0.1436, 0.883], ["F", "2i", 0.2177, 0.4891, 0.9732]], "relaxed_in": "r²SCAN+rVV10", "starting_structure": "a measured one from the Crystallography Open Database"}, "values": {"filled_shells": {"C 2p": {"electrons_per_atom": 2.6, "centre_eV": -5.85, "lower_mark_eV": -9.9, "upper_mark_eV": -2.1}, "H 1s": {"electrons_per_atom": 0.6, "centre_eV": -6.46, "lower_mark_eV": -10.6, "upper_mark_eV": -4.0}, "O 2p": {"electrons_per_atom": 4.6, "centre_eV": -4.55, "lower_mark_eV": -7.9, "upper_mark_eV": -1.8}, "N 2p": {"electrons_per_atom": 3.9, "centre_eV": -6.39, "lower_mark_eV": -11.1, "upper_mark_eV": -1.3}, "Cl 3p": {"electrons_per_atom": 5.1, "centre_eV": -4.0, "lower_mark_eV": -7.4, "upper_mark_eV": -2.3}, "F 2p": {"electrons_per_atom": 5.2, "centre_eV": -6.9, "lower_mark_eV": -10.0, "upper_mark_eV": -4.3}}, "shares_within_0.3_eV_of_the_valence_band_top_percent": {"C 2p": 53, "N 2p": 34, "Cl 3p": 8, "H 1s": 2, "O 2p": 1, "the rest": 2}, "shares_within_0.3_eV_of_the_conduction_band_bottom_percent": {"C 2p": 59, "O 2p": 29, "H 1s": 8, "N 2p": 1, "the rest": 4}, "shares_of_the_highest_filled_state_percent": {"C 2p": 52, "N 2p": 37, "Cl 3p": 7, "H 1s": 2, "O 2p": 1, "the rest": 1}, "shares_of_the_lowest_empty_state_percent": {"C 2p": 58, "O 2p": 29, "H 1s": 8, "N 2p": 1, "the rest": 5}}, "ground_state": {"method": "r²SCAN+rVV10", "program": "our DFT code", "energy_above_hull_meV_per_atom": 235, "magnetic_order": "none"}, "notes_on_the_results": {"notes": ["What a shell has below the lowest energy that is counted, as in the 2s bands of N, O and F, is left out, so its count can be short. That limit may run through a band here, so the marks and centres of H 1s, N 2p and F 2p may depend on it.", "The remaining notes are on the crystal's structure and ground state.", "Its volume ends 6% smaller than in the measured structure from which it began. The calculation leaves out thermal and zero-point expansion."]}, "run_times": {"this_property": ["Our DFT code, r²SCAN+rVV10 single point with density of states (58 atoms, 48 k-points, 432-point k-mesh for the density of states): 3.1 min on 16 vCPUs (Intel Xeon)."]}}